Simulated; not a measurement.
{"formula": "Hf2Pd9Sn", "space_group": "P4/mmm", "property": "optical response and colour of a metal", "method": {"name": "r²SCAN", "program": "dft", "known_error": "In our tests on 21 metals, its reflectance near 633 nm missed the measured one by 4 percentage points in the median, but by 19 to 28 in copper, TiN and AuAl₂, and in an earlier test by 38 in VN."}, "notes": ["The spectrum is that of independent particles, without local fields or spin–orbit coupling. The free electrons' damping isn't calculated, but taken as 0.1 eV. The transitions between bands are smeared by 0.1 eV, and their lifetimes, which would smooth peaks and dips, are left out.", "A reflectance is a flat surface's at normal incidence, and the colour is that of its mirror reflection in daylight. They and ε are means over polarisations. The film is free-standing and has that mean ε, and the sunlight is AM1.5G. The sphere is far smaller than the wavelength, and a value for a range is a mean over photon energy.", "The lowest plasmon is taken as the first energy at which ε₁ rises through zero with an ε₂ under 2, or under 5 if that zero is sharp."], "values": {"unscreened_plasma_energy_of_free_electrons_eV": 2.3, "least_unscreened_plasma_energy_over_polarisations_eV": 1.45, "polarisation_of_plasmon_and_onset": "across c", "lowest_plasmon_eV": null, "interband_onset_eV": null, "reflectance_percent": {"450 nm": 63, "550 nm": 59, "633 nm": 56, "650 nm": 56}, "permittivity_at_633_nm": {"ε1": 12, "ε2": 31}, "interband_ε2": {"0.5 eV": 9.3, "0.75 eV": 15, "1 eV": 35, "1.25 eV": 29, "1.5 eV": 35, "2 eV": 31, "3 eV": 18, "5 eV": 8.0}, "colour_CIELAB": {"L*": 81, "a*": -2, "b*": -4, "C*": 4}, "sunlight_absorbed_by_an_opaque_piece_percent": 42, "daylight_through_a_10_nm_film_percent": 12, "width_of_hyperbolic_range_eV": 0.0, "absorption_of_a_small_sphere_in_water_um2_per_um3": {"400 to 700 nm": 9.0, "700 to 1350 nm": 2.6}, "mean_interband_ε2_from_800_to_2500_nm": 25}, "structure": {"cell": {"a": 3.985, "c": 11.98}, "sites": [["Hf", "2g", 0, 0, 0.3335], ["Pd", "1c", 0.5, 0.5, 0], ["Pd", "2e", 0, 0.5, 0.5], ["Pd", "2h", 0.5, 0.5, 0.3345], ["Pd", "4i", 0, 0.5, 0.1708], ["Sn", "1a", 0, 0, 0]], "relaxed_in": "r²SCAN", "starting_structure": "a calculated one from the Alexandria database"}, "ground_state": {"method": "r²SCAN", "program": "dft", "energy_above_hull_meV_per_atom": 0, "magnetic_order": "none"}, "notes_on_the_results": {"notes": ["The free electrons' plasma energy is 2.30 eV (2.6 across c and 1.5 along c). The plasmon is given for light polarised across c, where the crystal conducts best. That polarisation's ε₁ first rises through zero at 0.42 eV, but with an ε₂ of 16 that is too damped to count as a plasmon. That polarisation has no plasmon up to 24 eV.", "Up to 8 eV, the mean ε₂ of the transitions between bands has local peaks of 38 at 1.6 eV and 38 at 2.4 eV. For light polarised across c, the ε₂ of the transitions between bands is already over 1 at 0.3 eV, the lowest energy that is looked at, so no onset is given.", "The absorption of a small sphere of it in water has no strong, clear peak between 0.5 and 5 eV, but rises to 67 μm² per μm³ by 5 eV. The sphere's plasmon needs ε₁ near −3.5 and a small ε₂.", "From 0.3 eV, the lowest energy that is looked at, to 0.41 eV, ε₁ is negative for one polarisation and positive for another. But to count as hyperbolic it has to be larger in size than ε₂ in both, and no such range is 0.05 eV wide. Within that stretch it comes nearest at 0.32 eV, where ε is −26 + 29i across c and 22 + 26i along c."]}, "run_times": {"this_property": ["r²SCAN single point with independent-particle optics (12 atoms, 324 k-points, 162-point k-mesh for the optics, 228 bands, k·p interpolation between the k-points): 4.1 min on 4 vCPUs (AMD EPYC)."]}}